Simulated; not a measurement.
{"formula": "Ba3TeS2", "space_group": "P-3m1", "property": "large polarons", "method": {"name": "r²SCAN+rVV10, by Fröhlich's model and Feynman's solution of it, from the band masses, the Born charges and the vibrations at Γ, with the response to a field in r²SCAN", "program": "dft", "known_error": "In our tests on six simple semiconductors and halides, the electrons' coupling lay within 20% of the value that follows from measurements in five (listed by Devreese, arXiv:cond-mat/0004497) and was half of it in CuCl (whose measured phonon we took from memory), and holes, edges of d or f bands and compounds of Pb, Bi or Po weren't tested."}, "notes": ["Spin–orbit coupling is left out. Where an edge is made of the levels of Te, other than s levels, it can change that carrier's mass severalfold, and the other values change with the mass.", "Masses are in electron masses, at the polar phonons' energy from each band edge, and α is the Fröhlich coupling. The model leaves out short-range forces, which can trap a carrier whatever its α.", "The remaining notes are on the crystal's structure and ground state.", "The gap in r²SCAN+rVV10 is typically 20 to 30% too narrow, by our tests.", "With spin–orbit coupling a gap in r²SCAN+rVV10 is usually too narrow, so it needn't be nearer the real one than the gap without."], "values": {"electron_frohlich_coupling": 1.95, "electron_polaron_binding_meV": 53, "electron_polaron_mass_m_e": 0.64, "hole_frohlich_coupling": 2.83, "hole_polaron_binding_meV": 78, "hole_polaron_mass_m_e": 1.8, "mean_longitudinal_polar_phonon_meV": 27}, "structure": {"cell": {"a": 4.654, "c": 11.467}, "sites": [["Ba", "1a", 0, 0, 0], ["Ba", "2d", "1/3", "2/3", 0.3124], ["Te", "1b", 0, 0, 0.5], ["S", "2d", "1/3", "2/3", 0.8436]], "relaxed_in": "r²SCAN+rVV10", "starting_structure": "a calculated one from the Open Quantum Materials Database"}, "ground_state": {"method": "r²SCAN+rVV10", "program": "dft", "energy_above_hull_meV_per_atom": 27, "magnetic_order": "none"}, "notes_on_the_results": {"notes": ["ε∞ is 4.84 and ε₀ is 12.5, and 1/ε∞ − 1/ε₀, as a mean over directions, is 0.127. The longitudinal polar modes that screen most lie between 22 and 29 meV.", "Electrons, at M: the conductivity mass is 0.42, and α uses ⟨√m⟩² = 0.46. Summed over the polar modes, α is 1.95, and with a mean phonon of 27 meV the length √(ħ/2mω) is 17.6 Å. The polaron is bound by 53.3 meV, and its mass is 0.64. With the band's anisotropy, the coupling is taken to add to the polaron's mass as α = 2.18 would in a round band. By direction and band, the masses run from about 0.30 to 1.3 or more, so one mass stands for them only roughly.", "Holes, at Γ: the conductivity mass is 0.97, and α uses ⟨√m⟩² = 0.97, over 2 bands. Summed over the polar modes, α is 2.83, and with a mean phonon of 27 meV the length √(ħ/2mω) is 12.2 Å. The polaron is bound by 78.4 meV, and its mass is 1.8. The bands' mixing, which is left out, would make the polaron heavier. By direction and band, the masses run from about 0.31 to 2.6 or more, so one mass stands for them only roughly."]}, "run_times": {"this_property": ["r²SCAN+rVV10 finite-difference Γ-point phonons with their ground state (6 atoms, 72 k-points): 26 s on 16 vCPUs (AMD EPYC).", "r²SCAN DFPT permittivity and Born charges with their ground state (6 atoms, 72 k-points, further k-points of its own for the field's response): 56 s on 4 vCPUs (AMD EPYC).", "r²SCAN+rVV10 single point with band energies, 2 runs (6 atoms, 50 k-points): 9 s (bands at 56 k-points) and 11 s (bands at 98 k-points) on 4 vCPUs (AMD EPYC).", "Together these used 12 vCPU-minutes."]}}